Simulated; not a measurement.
{"step": "Cu(dmap)2* → Cu(CH3N(CH3)CH2CH(CH2)O)(dmap)* + H*", "covered_by": "CH3*, 7 in the cell, or 3.8 a nm²", "abbreviations": {"dmap": "1-dimethylamino-2-propoxide, C5H12NO"}, "face": "θ-CuAl₂(001)", "about": "Part of a network of reactions for the thermal atomic layer deposition of CuAl2 on itself. The slab was cut from the crystal at rev-vdW-DF2's lattice (a = 6.044, c = 4.870 Å), and is 7.1 Å thick, with its lowest 55% of atoms held and Al outermost. In rev-vdW-DF2 it had the lowest surface energy of 29 endings of 9 low-index faces that aren't polar, each in its smallest cell, at chemical potentials midway between those of the film's equilibria with its two neighbouring solids. In rev-vdW-DF2's tests of this slab with Cl, CO and an adatom, a finer k-mesh than the energies' moved an energy of adsorption by up to 0.07 eV (5.8%), a wider cell (where the site was the same) by 0.02 eV (1.8%), and more held layers by 0.10 eV (8.0%), where the percentages are of those energies' mean size. The film is taken to be this form of the crystal, though it may grow in another, or be amorphous.", "method": "Plane-wave PAW DFT in our DFT code. rev-vdW-DF2 made the structures and vibrations, from starts that learned potentials proposed, and r²SCAN+rVV10, optB88-vdW and RPBE are single points on those structures. optB88-vdW is close kin to rev-vdW-DF2, so their agreement shows little. RPBE has no dispersion, so it binds large fragments too weakly, to the slab and to each other. A star marks what is adsorbed. Energies are electronic, with no zero-point energy unless they say so. PET-MAD ran with D3 dispersion. The slab is Al80Cu30, with its lowest 60 atoms held, in a cell of 1.83 nm² by 25 Å, with a dipole correction. Its k-mesh is 2×2 shifted for structures and 3×3 for energies, which are extrapolated from a Gaussian smearing of 0.2 eV. Each energy had a search for lower electronic states. rev-vdW-DF2's also tested for a magnet, and the other methods have spin only where it found one. In a bond or a structure the slab's atoms are marked (s) and the layer's (l), and z is from the slab's highest atom under the layer alone. Atoms count as bonded within 1.22 times the sum of their covalent radii plus 0.1 Å, and hollows of different stacking aren't told apart. Wavenumbers are with the slab held still, so by the reduced mass the stretch of a bond to one of its atoms is too low, by up to about half where that atom is much the lighter. The layer is held still too, so the stretch of a heavy atom's bond to one of its light atoms can be several times too low. The layer's copies are spectators, and whatever the equation names is added to them. Every structure has that same count, which stay whole on the slab but are arranged anew, and its energy is taken against the layer alone, as its own search arranged it, which needn't be the lowest way. What is added can squeeze the spectators into the rest of a small cell, which can cost more than on a wide face at this coverage. Only a metal atom that is added, bare or in a complex, may bond to spectators, and not if one of its ligands is their like. Any other bond to one counts as another species, and so as another step. Whether such a layer would form, or last at a process's temperature, isn't tested here. Each reactant and product is at its lowest found, in a cell of its own with the whole layer. But Cu(dmap)2* was sought by landing the free molecule, so a lower form may lie behind a barrier. A path may pass through such a form, and the values still count from the given one.", "the_layer_alone_in_rev-vdW-DF2": {"copies_by_their_bonds": {"C to 1 Al": 7}, "it_rebuilds_the_face": "It moves atoms of the slab by up to about 0.9 Å."}, "search": "The learned potential PET-MAD began 18 scans and 40 guesses with the bonds half made, tried tops in 112 further arrangements of the spectators, and refined the lowest. A further search put DFT's top on the clean face among the spectators. DFT tried only the lowest few paths, and a lower one may exist. Moves between sites, of the spectators too, are taken to be faster than the step.", "known_errors": ["Against 15 barriers of small molecules on Ru, Rh, Ir and NiAl, derived from measurements (three are those of functionals that match molecular beams, one of them RPBE), the mean absolute error was 0.41 eV (46% of the mean size) in rev-vdW-DF2, 0.50 (55%) in r²SCAN+rVV10, 0.35 (39%) in optB88-vdW and 0.16 (18%) in RPBE. On average rev-vdW-DF2 put the 7 from the gas 0.56 eV (77%) too low, the 5 splittings on the surface 0.29 eV (31%) too low and the 3 recombinations 0.28 eV (22%) too high. In rev-vdW-DF2, 29 differences between them of over 0.2 eV (0.87 on average) were 58% off, and 86% had the right sign. So rev-vdW-DF2 missed our pass mark (0.2 eV and 25%, with differences under 50% off and 85% right in sign). RPBE met it. Trends between faces are barely tested. No measured case had a halogen, a precursor or a large ligand, or was on Mo or a silicide.", "In all 26 whole reactions that were checked against tabulated enthalpies (of metal halides, carbonyls and RuO₄), all four methods put the way from the gaseous precursor to the film too far uphill, by a mean 1.6 to 1.9 eV a molecule (47% to 57% of the mean size). Their spread doesn't show this error, and how it's shared among the steps is unknown.", "That check is of clean faces. Among spectators only two values were checked, water's binding among O on Ru and CO's barrier to burning among O on Rh (with 0.44 of a layer, against the measured 0.5), and the mean absolute error was 0.18 eV (20% of the mean size) in rev-vdW-DF2, 0.33 (37%) in r²SCAN+rVV10, 0.18 (21%) in optB88-vdW and 0.27 (30%) in RPBE. These are too few for a pass.", "A lower arrangement may exist. A fragment that is no step's reactant has seldom had such a start.", "Of 161 random states and tops on covered faces, a search twice as long from another seed found one lower by over 0.1 eV for 29 (18%), by 1.12 eV at most, and only a higher one for 25. It found one for 1 of the 2 that had none.", "In 14 random cases with no spin in the narrower cells, VASP's r²SCAN+rVV10 gave the saddles' heights over their two ends within 0.008 eV of this program's on average (1.0% of their mean size), and 0.04 eV at worst."], "outcome": "The top is a saddle that was converged on DFT's forces, with a negative curvature along its mode. DFT relaxations from its two sides gave the structures before and after it. Those could stop at 0.05 eV/Å, so either may be a shelf and no true minimum.", "top_above_the_reactants_eV": {"covered": {"rev-vdW-DF2": 1.5, "r²SCAN+rVV10": 1.52, "optB88-vdW": 1.54, "RPBE": 1.61, "range": "0.11 eV, 7% of their mean size (0.04 eV without RPBE)"}, "clean": {"rev-vdW-DF2": 1.85, "r²SCAN+rVV10": 1.95, "optB88-vdW": 1.85, "RPBE": 1.78}}, "top_above_the_free_molecule_eV": {"covered": {"rev-vdW-DF2": -3.06, "r²SCAN+rVV10": -3.36, "optB88-vdW": -3.3, "RPBE": 0.12, "range": "3.48 eV, 141% of their mean size (0.30 eV without RPBE)", "signs": "differ, but only by RPBE's"}, "clean": {"rev-vdW-DF2": -2.99, "r²SCAN+rVV10": -3.1, "optB88-vdW": -3.16, "RPBE": -0.86}}, "rise_of_the_top_from_the_clean_face_eV": {"rev-vdW-DF2": -0.06, "r²SCAN+rVV10": -0.26, "optB88-vdW": -0.14, "RPBE": 0.98, "range": "1.24 eV, 344% of their mean size (0.20 eV without RPBE)", "signs": "differ, but only by RPBE's"}, "entrance": "PET-MAD pressed the molecule through the layer onto the slab and lifted it off in several ways, and DFT relaxed only the highest point of the lowest one or two, with the height of its centre held and springs that keep its bonds from stretching far, which can raise it. A point whose layer then moved by over 0.8 Å is passed over, so the easiest way in may be lower. It lay 3.3 Å from the slab, and at -0.35 eV against the free molecule in rev-vdW-DF2. So no clear barrier over the gas was seen, but the potential may hide one further in. The layer moved by up to 0.3 Å in that relaxation, so a point further in may lie higher.", "rates": {"about": "By transition-state theory, at kT/h over the highest in free energy of the top and the two sides, with no tunnelling, diffusion or count of equivalent paths. Where two fragments meet, a constant is per site, and is to be multiplied by both coverages. The adsorbate's atoms vibrate harmonically on a rigid slab, with imaginary modes and those under 50 cm⁻¹ raised to that, which understates the entropy of what is loosely bound. They leave out the layer's own vibrations and the entropy of its arrangements. The products apart have no energy here, so no rise to them is counted.", "°C": [200, 300, 400], "forward": {"rev-vdW-DF2_zero_point_change_to_the_top_eV": -0.21, "rev-vdW-DF2_prefactor_over_the_top_at_300_°C_per_s": "3.9e+12", "log10_rate_constant_per_s": {"rev-vdW-DF2": [-1.3, 1.2, 2.9], "r²SCAN+rVV10": [-1.5, 1.0, 2.8], "optB88-vdW": [-1.7, 0.8, 2.6], "RPBE": [-2.4, 0.2, 2.1], "range": [1.1, 1.0, 0.8], "range_without_RPBE": [0.4, 0.4, 0.3]}}, "from_the_gas": {"about": "Of an ideal gas that is trapped at every collision, and then either leaves or takes this step, on 15 sites a nm². It assumes a free way to where the path begins, which may be a ready hole in the layer, so the real chance may be orders of magnitude lower.", "collisions_per_site_and_s_at_10_Pa": [4900.0, 4500.0, 4100.0], "log10_chance_per_collision_if_the_way_in_is_free": {"rev-vdW-DF2": [0.0, 0.0, 0.0], "r²SCAN+rVV10": [0.0, 0.0, 0.0], "optB88-vdW": [0.0, 0.0, 0.0], "RPBE": [-7.7, -7.6, -7.5], "range": [7.7, 7.6, 7.5], "range_without_RPBE": [0.0, 0.0, 0.0]}}}, "in_rev-vdW-DF2": {"apart": {"Cu(dmap)2*": "Cu to 3 Al; O to 1 Al; N to 1 Al; O to 2 Al"}, "along_the_path": {"before": {"eV_against_the_top_on_the_structures_mesh": -1.51, "parting_C21–H24_Å": 1.1, "bonded": "Cu to 3 Al; O to 1 Al; N to 1 Al; O to 2 Al"}, "top": {"eV_against_the_top_on_the_structures_mesh": 0.0, "parting_C21–H24_Å": 1.64, "bonded": "Cu to 3 Al; O to 1 Al; N to 1 Al; C to 1 Al; H to 2 Al; O to 2 Al"}, "after": {"eV_against_the_top_on_the_structures_mesh": -1.18, "parting_C21–H24_Å": 2.96, "bonded": "Cu to 3 Al; O to 1 Al; N to 1 Al; C to 1 Al (×2); H to 2 Al; O to 2 Al"}}, "at_the_top": {"bonds_to_the_slab_Å": {"Cu1–Al(s)": [2.41, 2.48, 2.58], "O8–Al(s)": [1.81], "N12–Al(s)": [2.27], "C21–Al(s)": [2.31], "H24–Al(s)": [1.87, 2.01], "O27–Al(s)": [1.85, 1.92]}, "own_bonds_Å": {"C2–C6": 1.52, "Cu1–O8": 2.17, "C6–O8": 1.42, "C6–C9": 1.54, "C9–N12": 1.49, "N12–C13": 1.48, "N12–C17": 1.48, "C21–C25": 1.52, "C25–O27": 1.46, "C25–C28": 1.52, "Cu1–N31": 2.1, "C28–N31": 1.5, "N31–C32": 1.48, "N31–C36": 1.48}, "bader_charge_e": -3.04, "bader_charges_e": {"Cu1": -0.48, "C2": 0.02, "C6": 0.53, "O8": -1.32, "C9": 0.28, "N12": -1.08, "C13": 0.29, "C17": 0.27, "C21": -0.33, "C25": 0.44, "O27": -1.46, "C28": 0.29, "N31": -0.93, "C32": 0.28, "C36": 0.3}, "work_function_eV": {"the_layer_alone": 4.44, "with_it": 3.15}, "wavenumbers_cm-1": "1219i 66 81 85 88 104 109 117 120 131 149 158 169 190 195 199 209 213 223 238 243 267 287 300 310 312 329 342 379 411 414 443 459 464 476 493 509 524 573 646 762 815 818 848 863 903 922 940 955 958 979 999 1001 1012 1047 1059 1071 1081 1084 1087 1103 1143 1150 1158 1159 1211 1212 1247 1254 1262 1278 1282 1309 1314 1343 1348 1359 1380 1388 1391 1403 1404 1412 1420 1424 1427 1429 1431 1437 1438 1443 1450 1451 1455 2842 2851 2874 2877 2883 2896 2898 2904 2947 2958 2971 2976 2989 2995 3000 3007 3015 3025 3042 3043 3044 3047 3048", "to_the_nearest_spectators_Å": ["H23–H(l) 2.15", "H16–H(l) 2.18", "H7–H(l) 2.25"], "structure_Å": "Cu1 0.00 0.00 1.35; C2 -2.98 -1.07 3.82; H3 -2.12 -0.73 4.41; H4 -3.88 -0.99 4.45; H5 -2.83 -2.13 3.56; C6 -3.15 -0.25 2.54; H7 -4.09 -0.57 2.05; O8 -2.09 -0.52 1.64; C9 -3.23 1.26 2.85; H10 -3.40 1.42 3.93; H11 -2.26 1.71 2.58; N12 -4.28 2.02 2.12; C13 -4.18 3.43 2.57; H14 -4.33 3.49 3.67; H15 -4.95 4.04 2.07; H16 -3.20 3.83 2.31; C17 -5.62 1.52 2.52; H18 -5.77 0.49 2.19; H19 -6.39 2.15 2.05; H20 -5.73 1.58 3.62; C21 1.68 4.74 2.01; H22 2.52 5.05 2.64; H23 0.74 5.14 2.41; H24 2.22 5.84 0.93; C25 1.61 3.23 1.82; H26 2.63 2.84 1.63; O27 0.81 3.07 0.61; C28 0.97 2.47 2.98; H29 -0.08 2.78 3.07; H30 1.50 2.78 3.91; N31 1.01 0.97 2.92; C32 2.41 0.49 2.84; H33 2.41 -0.61 2.93; H34 3.01 0.92 3.66; H35 2.85 0.74 1.87; C36 0.41 0.47 4.17; H37 1.02 0.78 5.05; H38 -0.60 0.87 4.28; H39 0.37 -0.63 4.14; Al(s) 0.38 1.64 -0.47; Al(s) -2.02 -0.47 -0.17; Al(s) 0.75 -1.37 -0.49; Al(s) -4.11 1.89 -0.14; Al(s) 1.32 4.70 -0.26; Al(s) 3.22 6.80 -0.53; H(l) -0.35 7.00 2.37; H(l) -2.18 5.77 2.31; H(l) -4.49 -2.78 1.94"}}, "doubts": ["Some of these results are doubtful; see the notes after them."], "notes_on_the_results": {"doubts": ["Cu(dmap)2*, with the layer, moves an atom of the slab by about 0.87 Å, so it doesn't simply lie on the face as that was cut.", "Cu(dmap)2* has a pose 0.26 eV lower in rev-vdW-DF2 that counts as broken, though its Cu–O distance is only 2.52 Å, so its energy depends on where a bond is taken to end.", "In rev-vdW-DF2 1 of 5 starts of Cu(dmap)2* didn't stay as they were. The lowest of those became Cu(dmap)* + dmap*, 0.26 eV below the given state, which may be short-lived.", "Cu(dmap)2* on the clean face is 0.27 eV higher in rev-vdW-DF2 in the lowest pose found with no bond past the usual limit.", "The top, with the layer, moves an atom of the slab by about 0.83 Å, so it doesn't simply lie on the face as that was cut."]}, "run_times": ["a search for a fragment's layers with the learned potential PET-MAD (210 atoms): 7,570 s on 16 vCPUs (AMD EPYC).", "anneals by molecular dynamics, and relaxations with a learned potential, and not DFT (138 atoms): 51 s on one shared H100.", "relaxations with a learned potential, and not DFT (138 atoms): 1 s on one shared H100.", "rev-vdW-DF2 relaxation of a slab in our DFT code, 5 runs (138 atoms): 138 to 319 s each on 16 vCPUs (AMD EPYC).", "rev-vdW-DF2 single point on a slab in our DFT code, with a search for lower electronic states, 4 runs (138 to 177 atoms): 48 to 424 s each on 16 vCPUs (AMD EPYC).", "a search for a fragment's poses with the learned potential PET-MAD (149 atoms): 1,717 s on 16 vCPUs (AMD EPYC).", "a search for a step's saddles with the learned potential PET-MAD, 3 runs (149 to 177 atoms): 1,179 to 3,161 s each on 16 vCPUs (AMD EPYC).", "a search for a fragment's poses among spectators with the learned potential PET-MAD (177 atoms): 2,204 s on 16 vCPUs (AMD EPYC).", "rev-vdW-DF2 search for a saddle and its ends in our DFT code, with the learned potential PET-MAD choosing the steps, 3 runs (177 atoms): 766 to 2,307 s each on 16 vCPUs (AMD EPYC).", "r²SCAN+rVV10 single point on a slab in our DFT code, with a search for lower electronic states, 2 runs (138 to 177 atoms): 249 to 366 s each on 16 vCPUs (AMD EPYC).", "optB88-vdW single point on a slab in our DFT code, with a search for lower electronic states, 2 runs (138 to 177 atoms): 92 to 127 s each on 16 vCPUs (AMD EPYC).", "RPBE single point on a slab in our DFT code, with a search for lower electronic states, 2 runs (138 to 177 atoms): 94 to 116 s each on 16 vCPUs (AMD EPYC).", "rev-vdW-DF2 force constants of an adsorbate by finite differences in our DFT code, 7 runs (177 atoms): 976 to 1,445 s each on 16 vCPUs (AMD EPYC)."]}